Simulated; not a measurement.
{"formula": "ScPt5As", "space_group": "P4/mmm", "property": "relaxed structure and formation energy", "method": {"name": "r²SCAN", "program": "our DFT code", "known_error": "On alloys and other crystals with few anions or none in our tests, it missed measured formation enthalpies by 0.05 eV per atom and volumes by 1.5% on average. Its competing phases and elements may have used any of our builds. Put on one zero, their energies agreed within 0.13 meV per atom in nine of ten, but about one magnetic run in fifty ended in another state."}, "notes": ["A learned potential took the relaxation's first steps, and DFT finished it. No distortion of lower symmetry was looked for, except any that an order of spins or orbitals brings, so the crystal may be unstable against one.", "The values with spin–orbit coupling rest on a further run, with no atom moved. All the others leave it out. In our tests on six compounds, our DFT code and VASP differed by 0.01 eV per atom on average in the coupling's effect on the formation energy.", "The hull is built from a list of measured and predicted phases of these elements, in the same method. Most of those were relaxed by a learned potential and then loosely by DFT, which in a few left the potential's cell as it was.", "In our tests the cohesive energies of 22 transition metals missed by 0.4 eV per atom on average, and a compound carries its elements' errors in proportion.", "The states at the Fermi level are averaged over about 0.1 eV.", "A label such as Pt1 counts that element's sites, in the structure's order.", "The formation energy is relative to hcp Sc (ferromagnetic in r²SCAN, unlike the real metal; the moments lower that metal by about 40 meV per Sc atom), fcc Pt and black As (not its usual form).", "Our list of phases has no other structure of this formula, so none was compared."], "structure": {"cell": {"a": 4.01, "c": 7.058}, "sites": [["Sc", "1a", 0, 0, 0], ["Pt", "1c", 0.5, 0.5, 0], ["Pt", "4i", 0, 0.5, 0.2804], ["As", "1d", 0.5, 0.5, 0.5]], "relaxed_in": "r²SCAN", "before_relaxation": {"source": "a guess, made by putting other elements into a known structure and scaling its cell", "space_group": "P4/mmm", "cell": {"a": 4.046, "c": 7.035}, "sites": [["Sc", "1a", 0, 0, 0], ["Pt", "1c", 0.5, 0.5, 0], ["Pt", "4i", 0, 0.5, 0.2841], ["As", "1d", 0.5, 0.5, 0.5]]}}, "values": {"formation_energy_eV_per_atom": -0.813, "energy_above_hull_meV_per_atom": 0, "cohesive_energy_eV_per_atom": 5.86, "band_gap_eV": 0.0, "states_at_fermi_level_per_eV_per_atom": 0.17, "unenhanced_sommerfeld_coefficient_mJ_per_K2_per_mol_of_atoms": 0.39, "density_g_per_cm3": 16.03, "volume_Å3_per_atom": 16.21, "magnetic_order": "none", "formation_energy_with_spin_orbit_eV_per_atom": -0.767, "band_gap_with_spin_orbit_eV": 0.0, "states_at_fermi_level_with_spin_orbit_per_eV_per_atom": 0.16, "dimensions_of_bonding": 3, "is_polar": false, "nearest_neighbours_Å": {"Pt–As": 2.53, "Pt–Pt": 2.82, "Sc–Pt": 2.82}, "neighbours": {"Sc": "12 Pt (8 at 2.82 and 4 at 2.84 Å) [cuboctahedron]", "Pt1": "8 Pt at 2.82 Å and 4 Sc at 2.84 Å [cuboctahedron]", "Pt2": "2 As at 2.53 Å (105° apart), 2 Sc at 2.82 Å and 7 Pt (2 at 2.82, 4 at 2.84 and 1 at 3.10 Å)", "As": "8 Pt at 2.53 Å [AsPt₈ cube]"}, "lowest_mixture_of_other_formulas": [{"formula": "Sc2Pt8As", "space_group": "P4/mmm", "share_of_atoms": 0.786, "formation_energy_eV_per_atom": -0.931, "structure_is_by_analogy": true}, {"formula": "Pt5As2", "space_group": "C2/c", "share_of_atoms": 0.188, "formation_energy_eV_per_atom": -0.269, "structure_is_by_analogy": true}, {"formula": "PtAs2", "space_group": "Pa-3", "share_of_atoms": 0.027, "formation_energy_eV_per_atom": -0.592, "structure_is_from": "the Materials Project"}], "energy_above_that_mixture_meV_per_atom": -15}, "notes_on_the_results": {"notes": ["No lower state came from starting with parallel spins.", "Its electrons could fill whole bands, but these overlap the next by at least 1.34 eV."]}, "run_times": {"relaxation_and_ground_state": ["The learned potential PET-MAD, first guess at the structure, which DFT may not use (7 atoms): 15 s on 4 vCPUs (AMD EPYC).", "Our DFT code, r²SCAN single point, 5 runs (7 atoms): from 5 s (294 k-points, spin-polarised, light settings) to 10 s (294 k-points, light settings) on 4 vCPUs, summing to 36 s.", "Our DFT code, r²SCAN relaxation (7 atoms, 384 k-points, 6 steps): 12 s on 4 vCPUs (AMD EPYC).", "Our DFT code, r²SCAN single point with band energies (7 atoms, 384 k-points, bands at 175 k-points): 9 s on 4 vCPUs (AMD EPYC).", "Our DFT code, r²SCAN single point with density of states (7 atoms, 196 k-points, 1,568-point k-mesh for the density of states): 8 s on 4 vCPUs (AMD EPYC).", "Our DFT code, r²SCAN+SOC single point with density of states (7 atoms, 196 k-points, 1,568-point k-mesh for the density of states): 10 s on 16 vCPUs (AMD EPYC).", "Together these used 8.0 vCPU-minutes."]}}